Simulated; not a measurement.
{"formula": "ReP3", "space_group": "Pnma", "property": "refractive index and optical absorption", "method": {"name": "r²SCAN by independent particles, moved to HSE06's gap, without excitons, local fields, phonons or spin–orbit coupling", "program": "dft", "known_error": "In our tests on 54 crystals with direct gaps over 1.2 eV, it missed the refractive index measured below the gap by 3% on average, while Abbe numbers were about a quarter too high, and absorption near the edge was often only half the measured."}, "notes": ["The remaining notes are on the crystal's structure and ground state.", "The ground state's two gaps alone don't show whether spin–orbit coupling has inverted the bands.", "With spin–orbit coupling a gap in r²SCAN is usually too narrow, unless the bands are inverted, so it needn't be nearer the real one than the gap without."], "caution": "Some of these results are doubtful; see the notes after them.", "structure": {"cell": {"a": 15.386, "b": 3.147, "c": 5.13}, "sites": [["Re", "4c", 0.1502, 0.25, 0.1505], ["P", "4c", 0.0129, 0.25, 0.3536], ["P", "4c", 0.2934, 0.25, 0.9789], ["P", "4c", 0.3821, 0.25, 0.323]], "relaxed_in": "r²SCAN", "starting_structure": "a calculated one from the Materials Project"}, "values": {"refractive_index_at_long_wavelengths": 4.43, "electronic_permittivity": 19.6, "refractive_index_at_589_nm": 4.26, "refractive_index_at_589_nm_by_polarisation": {"along a": 3.89, "along b": 4.61, "along c": 4.25}, "birefringence_at_long_wavelengths": 0.531, "birefringence_at_589_nm": 0.718, "abbe_number": null, "onset_of_direct_absorption_at_1_per_μm_eV": 0.58, "onset_above_band_gap_eV": 0.03, "onset_of_direct_absorption_at_10_per_μm_eV": 1.08, "direct_absorption_at_589_nm_per_μm": 24, "efficiency_of_an_ideal_solar_cell_0.5_μm_thick_by_direct_absorption_percent": 16.5}, "ground_state": {"method": "r²SCAN", "program": "dft", "energy_above_hull_meV_per_atom": 13, "magnetic_order": "none"}, "notes_on_the_results": {"notes": ["Every transition is moved up by 0.30 eV, which makes the least direct gap 0.55 eV, as in HSE06. That is also its band gap.", "The transition across r²SCAN's least direct gap, at Γ, is weak: its Kane energy 2|p|²/m is 0.74 eV, as a mean over polarisations (2.2 along a, 0.00 along b and 0.00 along c). The first transition at that point whose mean Kane energy is 1 eV or more lies 2.15 eV higher.", "Some polarisation reaches 1 per μm at 0.55 eV, and at 0.77 eV all of them do, a spread of 0.22 eV. By axis, it is first reached at 0.55 eV along a, 0.64 eV along b and 0.77 eV along c.", "Up to 8 eV, the mean ε₂, smoothed, has peaks of 8.3 at 1.2 eV and 22 at 4.6 eV.", "Light of 589 nm lies above the direct gap, so the index there is the real part of a complex one, which we haven't tested and which can change fast with the wavelength. The mean index doesn't rise from 656 nm to 486, where it is 4.33 and 4.32, so it has no Abbe number.", "Sunlight (AM1.5G) offers 65.0 mA/cm² above the band gap of 0.55 eV, of which a film 500 nm thick on a mirror, with no reflection at its front, absorbs 63.0. With only the radiative loss of a perfect absorber with that gap, a film's efficiency would be 16.5%. That is as uncertain as the absorption near the edge.", "The shift exceeds the gap that it corrects, so the strength of the absorption near the edge is uncertain. If p, d or f levels of Re form a band edge, spin–orbit coupling mixes them, which can brighten a weak or forbidden transition, though not one that parity forbids, and can shrink the spread between polarisations.", "Spin–orbit coupling, which is left out, narrows the least direct gap by 0.17 eV, and may move the onsets by as much. A solar cell's efficiency could be far from this one.", "The onsets share the error of HSE06's gap. In our tests on 27 semiconductors to which it gave under 1 eV, HSE06 missed the measured gap by 0.2 eV on average.", "The remaining notes are on the crystal's structure and ground state.", "In r²SCAN, a gap as narrow as this crystal's is often half the real one, or less."]}, "run_times": {"this_property": ["HSE06 single point with band energies, 2 runs (16 atoms, 70 k-points): 25 s (bands at 4 k-points) and 28 s (bands at 5 k-points) on 16 vCPUs (AMD EPYC).", "r²SCAN single point with independent-particle optics, 2 runs (16 atoms, 144 k-points): 24 s (1 k-point for the optics, 40 empty bands) and 11 min (72 empty bands) on 4 vCPUs (AMD EPYC).", "Together these used 60 vCPU-minutes."]}}